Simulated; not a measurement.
{"formula": "K3CdPu2O9", "space_group": "Cm", "property": "relaxed structure and formation energy", "method": {"name": "r²SCAN+U (U = 1 eV on Pu)", "program": "dft", "known_error": "On 18 oxides and halides of Np and Pu in our tests, each left out of the fit of its elements' energies, it missed measured formation enthalpies by 0.04 eV per atom on average, but, partly against estimated enthalpies, it put some halides 0.05 to 0.27 too low."}, "notes": ["A learned potential took the relaxation's first steps, and DFT finished it. No distortion of lower symmetry was looked for, except any that an order of spins or orbitals brings, so the crystal may be unstable against one.", "The values with spin–orbit coupling rest on a further run, with no atom moved and the spins started along c. All the others leave it out.", "The hull is built from a list of measured and predicted phases of these elements, in the same method. Most of those were relaxed by a learned potential and then loosely by DFT, which in a few left the potential's cell as it was.", "The energies of the metals with a U, and of O₂, F₂ and Cl₂, each have a shift that is fitted to measured formation enthalpies.", "The density takes Pu's mass number as 244.", "A label such as K1 counts that element's sites, in the structure's order.", "The formation energy is relative to bcc K, hcp Cd, Pu's fitted energy and O₂'s fitted energy.", "Our list of phases has no other structure of this formula, so none was compared.", "The moments on plutonium are the spins alone, without the orbital moment, which opposes the spin and is usually as large or larger. The real moments on plutonium, and their order, may be quite different, or they may vanish.", "Plutonium has no stable isotope, so this crystal is radioactive.", "The formation energy isn't corrected for spin–orbit coupling.", "In our tests on NpO₂ and PuO₂, the gap in r²SCAN+U was 0.9 to 1.4 eV too narrow (against the measured gaps in McCleskey et al., J. Appl. Phys. 113, 013515, 2013).", "With spin–orbit coupling a gap in r²SCAN+U is usually too narrow, so it needn't be nearer the real one than the gap without.", "r²SCAN+U can choose the wrong magnetic order, or give one to a crystal that really has none.", "With a U, an order of the f orbitals can distort a crystal far more than it really does."], "caution": "Some of these results are doubtful; see the notes after them.", "structure": {"cell": {"a": 10.375, "b": 5.955, "c": 7.349, "beta": 90.14}, "sites": [["K", "2a", 0, 0, 0], ["K", "2a", 0.3318, 0, 0.3106], ["K", "2a", 0.6661, 0, 0.652], ["Cd", "2a", 0.666, 0, 0.1558], ["Pu", "2a", 0.3327, 0, 0.8209], ["Pu", "2a", 0.9989, 0, 0.4861], ["O", "2a", 0.1737, 0, 0.6589], ["O", "2a", 0.4859, 0, 0.9735], ["O", "2a", 0.8417, 0, 0.3366], ["O", "4b", 0.0793, 0.2349, 0.3352], ["O", "4b", 0.2548, 0.2333, 0.972], ["O", "4b", 0.4154, 0.2463, 0.6597]], "relaxed_in": "r²SCAN+U (U = 1 eV on Pu)", "before_relaxation": {"source": "a calculated one from the Alexandria database", "space_group": "P-3m1", "cell": {"a": 6.039, "c": 7.446}, "sites": [["K", "1a", 0, 0, 0], ["K", "2d", "1/3", "2/3", 0.3454], ["Cd", "1b", 0, 0, 0.5], ["Pu", "2d", "1/3", "2/3", 0.8357], ["O", "3e", 0.5, 0, 0], ["O", "6i", 0.178, 0.822, 0.6843]]}}, "values": {"formation_energy_eV_per_atom": -2.222, "energy_above_hull_meV_per_atom": 59, "band_gap_eV": 0.97, "gap_is_direct": false, "least_direct_gap_eV": 1.17, "density_g_per_cm3": 6.3, "volume_Å3_per_atom": 15.14, "magnetic_order": "ferrimagnetic", "kind_of_order_is_decided_in_this_method": true, "net_moment_μB_per_formula_unit": 1.0, "band_gap_with_spin_orbit_eV": 0.77, "dimensions_of_bonding": 3, "is_polar": false, "nearest_neighbours_Å": {"Pu–O": 1.94, "Cd–O": 2.25, "K–O": 2.95}, "neighbours": {"K1, K2 and K3": "12 O at 2.95 to 3.09 Å [KO₁₂ cuboctahedron]", "Cd": "6 O (3 at 2.25, 2 at 2.28 and 1 at 2.30 Å) [CdO₆ octahedron]", "Pu1": "6 O at 1.94 to 2.07 Å [PuO₆ octahedron]", "Pu2": "6 O at 1.96 to 2.21 Å [PuO₆ octahedron, uneven bonds]", "O1 and O6": "2 Pu at 2.03 to 2.21 Å (179° apart) and 4 K at 2.98 to 3.09 Å", "O2, O3, O4 and O5": "1 Pu at 1.94 to 1.97 Å, 1 Cd at 2.25 to 2.30 Å and 4 K at 2.95 to 3.02 Å"}, "shortest_distances_of_other_pairs_Å": {"K–Pu": 3.57, "K–Cd": 3.62}, "lowest_mixture_of_other_formulas": [{"formula": "K2Pu2O7", "space_group": "P-1", "share_of_atoms": 0.489, "formation_energy_eV_per_atom": -2.598, "structure_is_by_analogy": true}, {"formula": "K2PuO4", "space_group": "I4/mmm", "share_of_atoms": 0.311, "formation_energy_eV_per_atom": -2.456, "structure_is_from": "the Materials Project"}, {"formula": "CdO", "space_group": "Fm-3m", "share_of_atoms": 0.133, "formation_energy_eV_per_atom": -1.331, "structure_is_from": "the Materials Project"}, {"formula": "KO2", "space_group": "Immm", "share_of_atoms": 0.067, "formation_energy_eV_per_atom": -1.043, "structure_is_by_analogy": true}], "energy_above_that_mixture_meV_per_atom": 59}, "notes_on_the_results": {"notes": ["The crystal's structure is within 0.1 Å of space group P-3m1.", "The crystal's relaxation began in space group P-3m1 with 15 atoms in the primitive cell, and didn't keep that symmetry.", "Through its 6 O, Cd shares corners with 6 Pu. Through its 6 O, each Pu shares corners with 3 Cd and 3 Pu (Pu–O–Pu 179°). That count leaves out K.", "Occupations of the f shells' natural orbitals, out of 1 for each spin, with U = 1 eV on Pu: Pu2, majority 0.99, 0.98, 0.47 × 2, 0.32, 0.25, 0.21 and minority 0.25, 0.24, 0.23, 0.17, 0.15, 0.10, 0.00; Pu1, majority 0.99, 0.51, 0.50 × 2, 0.25, 0.23 × 2 and minority 0.34, 0.32 × 2, 0.23, 0.22, 0.21, 0.00. These 5f orbitals are found without spin–orbit coupling, which would mix them, so the real states are combinations of them.", "The electrons with a U may settle in several states, and this is the lowest that a search found in this cell. The orbitals with a U have less symmetry than the starting structure, and the atoms were free to follow.", "The band gap is indirect, from the zone-boundary point k = (1, 0, 0) to Γ. Both edges of the gap belong to the majority spin. The least direct gap within one spin lies at Γ. Here k is in the reciprocal axes of the conventional cell."]}, "run_times": {"relaxation_and_ground_state": ["The learned potential PET-OMat, first guess at the structure, which DFT may not use (15 atoms): 8 s on 4 vCPUs (AMD EPYC).", "r²SCAN+U single point, 10 runs (15 atoms): from 15 s to 99 s (both of those: 48 k-points, spin-polarised) on 4 vCPUs, summing to 8.4 min.", "r²SCAN+U single point, 18 runs (spin-polarised): from 17 s (15 atoms, 48 k-points) to 3.0 min (30 atoms, 72 k-points, light settings) on 16 vCPUs, summing to 18 min.", "r²SCAN+U search for the lowest filling of the orbitals, 3 runs (15 atoms, spin-polarised, light settings): from 35 s (18 k-points) to 7.0 min (16 k-points) on 4 vCPUs, summing to 11 min.", "r²SCAN+U relaxation, 5 runs (15 atoms, spin-polarised): from 2.1 min (180 k-points, 2 steps) to 19 min (84 k-points, 29 steps) on 16 vCPUs (Intel Xeon), summing to 43 min.", "r²SCAN+U single point with band energies, 4 runs (15 atoms, spin-polarised): from 30 s (180 k-points, bands at 11 k-points) to 77 s (180 k-points, bands at 21 k-points) on 16 vCPUs, summing to 3.6 min.", "r²SCAN+U+SOC single point with band energies, 2 runs (15 atoms, 64 k-points): 3.7 min (bands at 16 k-points) and 6.5 min (with a search for the band edges over many further k-points) on 16 vCPUs.", "Together these used 21 vCPU-hours."]}}